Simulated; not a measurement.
{"formula": "Sr4SiP4", "space_group": "P-43n", "property": "effective masses", "method": {"name": "r²SCAN+rVV10 without spin–orbit coupling or phonons, as the bare bands' conductivity masses, averaged over each edge's carriers at 300 K", "program": "The DFT code and BoltzTraP2 26.3.1", "known_error": "In our tests against HSE06 with spin–orbit coupling, r²SCAN's mean masses were 8% off for the electrons of 12 semiconductors and 13% off for the holes of nine, which were mostly too light."}, "notes": ["The distance to the next band is the least at one k-point, among the states within 0.1 eV of the edge.", "Spin–orbit coupling splits a degenerate valence top, and in our tests on nine cubic crystals made the holes' density-of-states mass 1.8 times lighter.", "The remaining notes are on the crystal's structure and ground state.", "The gap in r²SCAN+rVV10 is typically 20 to 30% too narrow, by our tests."], "structure": {"cell": {"a": 12.406}, "sites": [["Sr", "8e", 0.146, 0.146, 0.146], ["Sr", "24i", 0.0945, 0.3543, 0.8669], ["Si", "2a", 0, 0, 0], ["Si", "6c", 0.25, 0.5, 0], ["P", "8e", 0.3942, 0.3942, 0.3942], ["P", "24i", 0.1041, 0.3499, 0.6142]], "relaxed_in": "r²SCAN+rVV10", "starting_structure": "a calculated one from the Materials Project"}, "values": {"electron_mass_mₑ": 1.1, "electron_density_of_states_mass_mₑ": 1.4, "effective_density_of_conduction_states_at_300_K_per_cm3": 4.1e+19, "conduction_bottom_at": "Γ", "distance_to_the_next_conduction_band_eV": 0.0, "hole_mass_mₑ": 2.5, "hole_density_of_states_mass_mₑ": 5.4, "effective_density_of_valence_states_at_300_K_per_cm3": 3.2e+20, "valence_top_at": "Γ", "distance_to_the_next_valence_band_eV": 0.0}, "ground_state": {"method": "r²SCAN+rVV10", "program": "dft", "energy_above_hull_meV_per_atom": 0, "magnetic_order": "none"}, "notes_on_the_results": {"notes": ["Three bands meet at the valence top, to within 5 meV."]}, "run_times": {"this_property": ["r²SCAN+rVV10 single point with band energies, 6 runs (72 atoms, 2×2×2 k-mesh): from 17 s (bands at 6 k-points) to 9.2 min (bands at 320 k-points) on 16 vCPUs, summing to 28 min.", "BoltzTraP2, band interpolation and Boltzmann transport (72 atoms, 29 bands, 103 irreducible k-points): 5 s on 4 vCPUs (AMD EPYC).", "Together these used 7.6 vCPU-hours."]}}